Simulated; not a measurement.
{"material": "amorphous SiO₂/largely crystalline HfO₂ with an oxide layer of 75% Tm and 25% C", "family": "dipole layers between amorphous silica and largely crystalline hafnia", "design": {"dopant": "Tm", "codopant": "C", "share": 25}, "added_cations_1e14_per_cm2": {"C": 1.81, "Tm": 5.44}, "method": "Learned potentials made this structure. NEP89 quenched the two films, and PET-MAD relaxed them, and then, with every mass set to 25 u, melted the middle of the stack at 5000 K, held it at 3200 K for 4.5 ps, cooled it to 1400 K in 9 ps and then to 100 K, and relaxed it. r²SCAN in our DFT code at 500 eV (PAW, Γ point, dipole correction) then relaxed it for up to 12 steps, towards 0.12 eV/Å. Atoms tagged 0 stayed where the potentials put them, and those tagged 2 moved as one body. The undoped stacks' and crystalline oxides' values were calculated beforehand in our DFT code, with the same PAW files. A threshold shift is the vacuum step of a blank, which is the same stack with a layer of HfO₂, less this stack's. The learned potential is poor for open 4f shells, so it melted Lu in place of Tm, and only the DFT relaxation tells the two apart. There Tm is trivalent, with its 4f electrons held in the core, so their levels are left out of the gap. In trials with C alone, no chain of bonds joined the silica to the hafnia in 12 of 16 cells. The shift of such a cell is that of two separate faces with the oxide between them, and not of a bonded gate stack. About half of the carbon was free CO₂.", "check_against_measurements": "This method missed its check: for six elements, differences between mean shifts were 0.32 V off, where 0.25 was allowed and predicting no change gives 0.44. That supports a large change's direction, and not its size. The other quantities are unchecked. No measured shift was compared for C. No measured shift was compared for Tm.", "limits": "There is no silicon channel, gate metal or fixed charge, and the layer was put at the interface by hand. The potentials have no explicit long-range electrostatics. PET-MAD's energies favour large dipoles more than r²SCAN's do, so it probably exaggerates differences between layers. The slab's free faces can set its gap. The melt's height is fixed by an assumed volume for each oxide, which the added thickness mostly repeats.", "note": "This is one small glass. Its step scatters from glass to glass by 0.6 to 1.2 V, depending on the layer, so only the mean of many is a prediction. A state's shares are as our DFT code divides it among the atoms, and another division would give other shares.", "caution": "Some of these results are doubtful; see the notes after them.", "zero_of_the_shifts": "The blank only adds HfO₂ to HfO₂, which should shift nothing, yet its vacuum step lies 0.26 ± 0.05 V from that of the stack with no layer, for an unknown cause. So the zero of these shifts is unsure by about that much, and those from the blank were mostly more negative than the measured ones.", "threshold_shift_of_all_cells_V": {"mean": -0.318, "standard_error": 0.092, "cells": 124, "mean_from_the_stack_with_no_layer": -0.047}, "r2SCAN": {"vacuum_step_hafnia_less_silica_eV": -1.627, "slab_gap_eV": 4.289, "highest_filled_state_shares": {"Si": 0.01, "O": 0.95, "Hf": 0.03, "Tm": 0.01, "C": 0.0}, "lowest_empty_state_shares": {"Si": 0.0, "O": 0.4, "Hf": 0.6, "Tm": 0.0, "C": 0.0}, "threshold_shift_V": -0.678, "largest_force_left_eV_per_angstrom": 0.095, "dopants": {"C": {"effective_coordination_number": 1.99, "oxygen_bond_angstrom": 1.16, "share_of_its_oxygens_on_Si": 0.0, "share_of_its_oxygens_on_Hf": 0.0}, "Tm": {"effective_coordination_number": 5.18, "oxygen_bond_angstrom": 2.213, "share_of_its_oxygens_on_Si": 0.64, "share_of_its_oxygens_on_Hf": 0.32}}, "Si_O_Si_bridges": 41, "oxygens_on_one_Si": 14, "O_O_bonds": 0}, "structure_from_the_learned_potentials": {"cell_angstrom": [10.5, 10.5, 30.0], "elements": "Si O Si Si Si O O Si O O Si O O O O O Si O Si O O O O Si O Si Si O O O O Si O O O Si Si Si O O O Si Si Si Si O Si O O O O O O Si O O Si O O O O O O O O O Si O O Si O O Hf Hf O O O O Hf O Hf O O O O O O O Hf O O O O Hf Hf O O O Hf Hf O O Hf Hf O O O Hf O O O O O O O Hf Hf O Hf O O O O O O O O Hf O Hf O Hf Hf O O Hf O Hf O Hf O Hf Hf O O O O O O Tm Tm O O O O Tm Tm C Tm Tm C O O O O", "tags": "000101000001100001110101011000110100001110110110101011000011010011101011212221211122111211212222122122212211221122212211112211121211211221221111111111111111111111111", "positions_angstrom": [[4.517, 4.554, 6.453], [3.075, 4.313, 7.146], [4.161, 9.939, 6.47], [6.872, 8.842, 12.738], [8.043, 7.101, 6.536], [4.384, 0.82, 10.462], [4.951, 3.144, 5.797], [3.866, 0.668, 8.951], [1.1, 3.578, 8.813], [8.564, 9.489, 8.902], [5.426, 1.963, 6.814], [7.005, 0.886, 10.096], [1.942, 4.869, 18.686], [9.339, 2.092, 8.541], [1.422, 2.11, 6.706], [8.844, 5.83, 5.939], [1.598, 0.598, 7.287], [9.639, 1.412, 14.488], [5.78, 1.66, 10.816], [7.422, 4.498, 17.074], [9.036, 8.365, 6.598], [5.413, 9.635, 12.88], [6.899, 2.22, 7.379], [6.623, 5.715, 13.105], [2.257, 0.732, 8.765], [5.075, 4.646, 10.706], [8.147, 10.218, 10.333], [7.51, 6.721, 8.034], [4.508, 1.939, 8.168], [8.569, 0.456, 6.645], [0.012, 3.551, 16.486], [9.751, 5.332, 13.235], [5.689, 4.797, 7.56], [3.635, 3.784, 14.165], [2.621, 10.382, 6.251], [6.006, 6.187, 8.332], [9.541, 4.578, 6.655], [8.461, 1.982, 7.16], [6.032, 0.59, 14.942], [5.768, 5.879, 9.876], [9.384, 0.381, 11.11], [9.264, 9.726, 7.434], [4.77, 4.429, 15.166], [2.739, 2.44, 13.847], [1.624, 3.633, 7.26], [3.717, 1.116, 13.884], [10.137, 2.9, 15.008], [5.227, 0.574, 5.999], [3.487, 4.711, 10.619], [0.638, 4.596, 6.396], [10.367, 3.742, 13.57], [5.017, 7.252, 7.612], [7.439, 9.062, 11.223], [5.25, 0.61, 13.536], [9.304, 4.631, 8.288], [4.519, 5.859, 5.462], [5.155, 7.275, 5.985], [0.322, 10.137, 7.479], [6.507, 7.284, 12.864], [7.907, 9.338, 13.85], [6.736, 7.377, 5.601], [5.607, 4.876, 12.202], [4.384, 8.617, 5.564], [4.37, 9.854, 8.11], [0.307, 5.769, 12.107], [10.119, 3.308, 10.769], [7.306, 3.24, 16.055], [8.979, 3.137, 6.138], [5.878, 1.655, 12.442], [10.008, 3.449, 9.174], [5.702, 3.185, 10.299], [5.736, 3.145, 15.589], [3.723, 2.917, 23.018], [2.03, 6.415, 20.34], [8.966, 1.506, 22.532], [3.725, 1.545, 24.492], [1.976, 4.035, 22.715], [5.454, 8.227, 18.998], [0.224, 2.92, 23.013], [7.202, 2.768, 20.911], [5.431, 1.662, 20.456], [2.177, 7.456, 14.914], [5.471, 1.506, 22.532], [3.721, 6.805, 24.463], [1.46, 2.172, 18.73], [0.208, 7.863, 20.775], [6.943, 0.336, 20.105], [1.978, 9.292, 22.704], [5.473, 6.618, 20.333], [1.971, 2.578, 12.404], [7.223, 4.366, 24.536], [0.3, 5.251, 20.668], [3.72, 4.363, 24.538], [0.226, 8.175, 22.984], [5.471, 5.513, 24.102], [8.972, 4.032, 22.721], [7.542, 1.812, 16.707], [3.729, 9.601, 24.522], [8.976, 0.25, 24.11], [0.26, 9.005, 18.726], [5.471, 4.033, 22.726], [0.225, 4.365, 24.53], [7.226, 8.172, 22.988], [3.877, 4.236, 18.258], [0.222, 6.805, 24.456], [5.469, 6.76, 22.51], [3.663, 2.707, 20.847], [9.099, 6.58, 20.364], [5.48, 9.29, 22.707], [1.976, 6.765, 22.506], [0.423, 10.021, 17.082], [5.681, 2.711, 18.75], [7.22, 1.547, 24.493], [0.228, 9.603, 24.522], [0.225, 1.546, 24.483], [8.786, 1.396, 20.428], [3.727, 8.172, 22.985], [7.22, 6.805, 24.464], [7.282, 4.114, 19.104], [5.613, 5.306, 18.751], [7.326, 5.475, 20.562], [8.935, 2.729, 18.997], [8.967, 6.761, 22.506], [7.23, 9.602, 24.527], [7.341, 7.957, 20.824], [3.774, 5.446, 20.333], [1.68, 10.105, 19.69], [1.975, 5.513, 24.094], [7.006, 9.859, 17.266], [7.221, 2.919, 23.019], [0.229, 2.424, 20.881], [7.399, 9.151, 19.04], [8.973, 5.513, 24.096], [9.316, 10.222, 19.532], [4.062, 5.074, 16.458], [5.478, 0.251, 24.111], [1.979, 1.509, 22.53], [0.253, 3.81, 19.193], [8.976, 9.29, 22.704], [1.979, 0.251, 24.108], [3.638, 10.259, 17.384], [2.13, 1.378, 20.434], [3.566, 9.121, 19.069], [4.02, 0.28, 20.156], [8.156, 5.232, 12.819], [5.927, 5.424, 14.575], [2.043, 7.751, 18.761], [3.674, 7.927, 20.866], [1.547, 2.164, 14.951], [9.332, 5.348, 16.477], [1.577, 4.349, 11.249], [0.771, 6.849, 16.651], [8.505, 3.634, 15.059], [1.336, 10.241, 12.378], [9.805, 6.132, 14.62], [10.343, 1.682, 12.347], [1.933, 1.125, 16.913], [1.457, 7.14, 15.749], [8.11, 0.033, 15.512], [5.355, 1.144, 16.925], [1.674, 9.425, 11.616], [3.625, 2.495, 17.245], [2.027, 8.623, 10.875], [8.978, 7.82, 18.636], [9.246, 5.216, 18.713]]}, "structure_after_r2SCAN": {"cell_angstrom": [10.5, 10.5, 30.0], "elements": "Si O Si Si Si O O Si O O Si O O O O O Si O Si O O O O Si O Si Si O O O O Si O O O Si Si Si O O O Si Si Si Si O Si O O O O O O Si O O Si O O O O O O O O O Si O O Si O O Hf Hf O O O O Hf O Hf O O O O O O O Hf O O O O Hf Hf O O O Hf Hf O O Hf Hf O O O Hf O O O O O O O Hf Hf O Hf O O O O O O O O Hf O Hf O Hf Hf O O Hf O Hf O Hf O Hf Hf O O O O O O Tm Tm O O O O Tm Tm C Tm Tm C O O O O", "tags": "000101000001100001110101011000110100001110110110101011000011010011101011212221211122111211212222122122212211221122212211112211121211211221221111111111111111111111111", "positions_angstrom": [[4.517, 4.554, 6.453], [3.075, 4.313, 7.146], [4.161, 9.939, 6.47], [6.864, 8.834, 12.711], [8.043, 7.101, 6.536], [4.397, 0.817, 10.459], [4.951, 3.144, 5.797], [3.866, 0.668, 8.951], [1.1, 3.578, 8.813], [8.564, 9.489, 8.902], [5.426, 1.963, 6.814], [7.024, 0.89, 10.079], [2.045, 4.819, 18.654], [9.339, 2.092, 8.541], [1.422, 2.11, 6.706], [8.844, 5.83, 5.939], [1.598, 0.598, 7.287], [9.676, 1.476, 14.489], [5.796, 1.653, 10.798], [7.434, 4.464, 17.04], [9.036, 8.365, 6.598], [5.415, 9.634, 12.864], [6.899, 2.22, 7.379], [6.641, 5.718, 13.076], [2.257, 0.732, 8.765], [5.1, 4.63, 10.694], [8.16, 10.22, 10.327], [7.51, 6.721, 8.034], [4.508, 1.939, 8.168], [8.569, 0.456, 6.645], [0.018, 3.66, 16.448], [9.779, 5.393, 13.2], [5.689, 4.797, 7.56], [3.661, 3.804, 14.115], [2.621, 10.382, 6.251], [6.006, 6.187, 8.332], [9.541, 4.578, 6.655], [8.461, 1.982, 7.16], [6.092, 0.572, 14.907], [5.776, 5.877, 9.874], [9.408, 0.376, 11.096], [9.264, 9.726, 7.434], [4.805, 4.418, 15.129], [2.772, 2.45, 13.816], [1.624, 3.633, 7.26], [3.757, 1.131, 13.88], [10.149, 2.986, 14.983], [5.227, 0.574, 5.999], [3.513, 4.695, 10.617], [0.638, 4.596, 6.396], [10.415, 3.805, 13.535], [5.017, 7.252, 7.612], [7.438, 9.072, 11.21], [5.284, 0.61, 13.519], [9.304, 4.631, 8.288], [4.519, 5.859, 5.462], [5.155, 7.275, 5.985], [0.322, 10.137, 7.479], [6.478, 7.28, 12.821], [7.921, 9.299, 13.821], [6.736, 7.377, 5.601], [5.656, 4.837, 12.183], [4.384, 8.617, 5.564], [4.37, 9.854, 8.11], [0.315, 5.838, 12.062], [10.122, 3.326, 10.769], [7.337, 3.242, 15.985], [8.979, 3.137, 6.138], [5.921, 1.649, 12.424], [10.008, 3.449, 9.174], [5.714, 3.173, 10.272], [5.769, 3.123, 15.523], [3.823, 2.877, 22.955], [2.125, 6.371, 20.279], [9.066, 1.466, 22.47], [3.825, 1.505, 24.429], [2.076, 3.995, 22.653], [5.561, 8.201, 18.942], [0.324, 2.88, 22.95], [7.3, 2.748, 20.85], [5.527, 1.633, 20.4], [2.007, 7.618, 14.949], [5.572, 1.466, 22.469], [3.821, 6.765, 24.4], [1.511, 2.114, 18.652], [0.303, 7.83, 20.712], [7.045, 0.317, 20.053], [2.078, 9.252, 22.641], [5.564, 6.598, 20.279], [2.001, 2.558, 12.375], [7.324, 4.325, 24.474], [0.377, 5.22, 20.589], [3.82, 4.323, 24.475], [0.326, 8.135, 22.921], [5.572, 5.473, 24.039], [9.072, 3.992, 22.658], [7.612, 1.818, 16.623], [3.829, 9.561, 24.459], [9.076, 0.21, 24.047], [0.356, 8.96, 18.695], [5.571, 3.993, 22.663], [0.326, 4.325, 24.468], [7.326, 8.132, 22.925], [3.972, 4.183, 18.231], [0.323, 6.765, 24.393], [5.569, 6.72, 22.447], [3.756, 2.671, 20.784], [9.183, 6.543, 20.312], [5.581, 9.25, 22.644], [2.076, 6.725, 22.443], [0.499, 9.987, 17.052], [5.774, 2.677, 18.692], [7.321, 1.507, 24.431], [0.328, 9.562, 24.459], [0.325, 1.506, 24.42], [8.888, 1.365, 20.362], [3.828, 8.132, 22.923], [7.321, 6.765, 24.402], [7.368, 4.084, 19.074], [5.7, 5.273, 18.726], [7.415, 5.45, 20.532], [9.016, 2.679, 18.924], [9.068, 6.721, 22.444], [7.33, 9.562, 24.464], [7.434, 7.936, 20.773], [3.868, 5.412, 20.304], [1.793, 10.055, 19.655], [2.075, 5.473, 24.032], [7.096, 9.86, 17.239], [7.321, 2.879, 22.956], [0.329, 2.405, 20.812], [7.496, 9.126, 19.002], [9.073, 5.473, 24.034], [9.416, 10.18, 19.501], [4.119, 5.04, 16.442], [5.578, 0.211, 24.048], [2.079, 1.468, 22.468], [0.33, 3.778, 19.099], [9.076, 9.25, 22.642], [2.079, 0.211, 24.045], [3.712, 10.195, 17.298], [2.219, 1.35, 20.354], [3.665, 9.08, 18.983], [4.133, 0.276, 20.006], [8.187, 5.28, 12.793], [5.957, 5.426, 14.55], [2.146, 7.706, 18.698], [3.773, 7.901, 20.8], [1.59, 2.21, 14.931], [9.278, 5.444, 16.455], [1.585, 4.378, 11.253], [0.621, 6.987, 16.703], [8.525, 3.692, 14.997], [1.257, 10.223, 12.576], [9.842, 6.191, 14.586], [10.347, 1.704, 12.339], [2.024, 1.073, 16.835], [1.297, 7.292, 15.788], [8.185, 0.026, 15.471], [5.435, 1.103, 16.903], [1.615, 9.418, 11.802], [3.701, 2.441, 17.222], [1.984, 8.631, 11.052], [9.06, 7.782, 18.579], [9.284, 5.176, 18.673]]}, "notes_on_the_results": {"known_limit": "Where our DFT code holds a lanthanide's 4f shell in the core, it uses pslibrary's PAW files with an added f projector. That projector was set by agreement with VASP, so a repeat in VASP isn't wholly independent. "}, "run_times": ["melt and quench of 2 cells with the learned potential PET-MAD, 64 runs (165 atoms): 2,733 to 6,020 s each on 4 vCPUs (AMD EPYC).", "r²SCAN relaxation in our DFT code, 126 runs (165 atoms): 150 to 1,183 s each on 16 vCPUs (AMD EPYC, Intel Xeon).", "HSE06 single point in our DFT code, 4 runs (165 atoms): 540 to 1,807 s each on 16 vCPUs (AMD EPYC, Intel Xeon)."]}